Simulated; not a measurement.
{"formula": "Sc3IrPd2", "space_group": "Cmmm", "property": "Bader charges", "method": {"name": "r²SCAN, with Bader's analysis of the density", "program": "our DFT code", "known_error": "In our tests on over 100 crystals, our DFT code's and VASP's mean charges of an element differed by 0.01 e in the median, and by about 0.3 e at most, in perchlorates, where our DFT code's match a calculation with all the electrons."}, "notes": ["Sites are numbered by element in the order of the structure's list, and are given only where an element's atoms differ by 0.05 e or more.", "A Bader charge is not an oxidation state: in a salt it's usually smaller, and in an alloy it also counts how the atoms share the space.", "Our own script averages the atoms' charges, and gives any maximum of the density on a bond between two like atoms of a non-metal or metalloid to those atoms.", "Electrons between the atoms, as in an electride, count as an atom's unless the density has a maximum there.", "The values leave out spin–orbit coupling."], "values": {"mean_charges_e": {"Sc": 1.61, "Ir": -1.98, "Pd": -1.43}, "charges_of_unlike_sites_e": {"Pd1": -1.3, "Pd2": -1.56, "Pd3": -1.42}, "mean_basin_volumes_Å3": {"Sc": 10.4, "Ir": 26.2, "Pd": 23.6}}, "structure": {"cell": {"a": 4.613, "b": 13.837, "c": 6.552}, "sites": [["Sc", "4k", 0, 0, 0.2454], ["Sc", "8n", 0, 0.3311, 0.2432], ["Ir", "4i", 0, 0.1654, 0], ["Pd", "2b", 0.5, 0, 0], ["Pd", "2c", 0.5, 0, 0.5], ["Pd", "4j", 0, 0.1665, 0.5]], "relaxed_in": "r²SCAN", "starting_structure": "a calculated one from the Alexandria database"}, "ground_state": {"method": "r²SCAN", "program": "our DFT code", "energy_above_hull_meV_per_atom": 8, "magnetic_order": "none"}, "run_times": {"this_property": ["Our DFT code, r²SCAN single point with Bader charges (12 atoms, 432 k-points): 14 s on 16 vCPUs (AMD EPYC)."]}}